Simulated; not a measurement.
{"formula": "HfZrO4", "space_group": "P2_1/c", "property": "electric field gradients and quadrupole couplings", "method": {"name": "r²SCAN", "program": "dft", "known_error": "In our tests on 74 crystals, 83 quadrupole couplings of various elements lay typically 10% from the measured ones, and within 25% four times in five, though small ones can be far off."}, "notes": ["The gradients are for atoms at rest. Vzz is the tensor's principal value of largest size. A coupling is the size of eQVzz/h, for the isotope's tabulated quadrupole moment Q (Stone, IAEA, INDC(NDS)-0833, 2021). A site's number counts its element's sites in the structure's order.", "Spin–orbit coupling is left out, which can move the gradients at and beside Hf. In our tests it moved some heavy elements' by next to nothing, and Bi's in Bi₂Se₃ by over half.", "The remaining notes are on the crystal's structure and ground state.", "The gap in r²SCAN is typically 20 to 30% too narrow, by our tests."], "caution": "Some of these results are doubtful; see the notes after them.", "structure": {"cell": {"a": 5.834, "b": 4.853, "c": 5.833, "beta": 112.55}, "sites": [["Hf", "2a", 0, 0, 0], ["Zr", "2d", 0.5, 0, 0.5], ["O", "4e", 0.151, 0.1963, 0.3452], ["O", "4e", 0.3456, 0.6929, 0.6507]], "relaxed_in": "r²SCAN", "starting_structure": "a calculated one from the Materials Project"}, "values": {"sites": {"Hf": {"Vzz_1e21_V_per_m2": 15.5, "asymmetry": 0.86, "isotope": "177Hf", "quadrupole_coupling_size_MHz": 1261, "highest_NQR_line_MHz": 249}, "Zr": {"Vzz_1e21_V_per_m2": 7.36, "asymmetry": 0.65, "isotope": "91Zr", "quadrupole_coupling_size_MHz": 31.3, "highest_NQR_line_MHz": 8.78}, "O1": {"Vzz_1e21_V_per_m2": -1.6, "asymmetry": 0.48, "Vzz_axis": "at 89° to its shortest bond (to Hf)", "isotope": "17O", "quadrupole_coupling_size_MHz": 0.993, "highest_NQR_line_MHz": 0.286}, "O2": {"Vzz_1e21_V_per_m2": -1.36, "asymmetry": 0.31, "Vzz_axis": "at 90° to its shortest bond (to Hf)", "isotope": "17O", "quadrupole_coupling_size_MHz": 0.841, "highest_NQR_line_MHz": 0.248}}}, "ground_state": {"method": "r²SCAN", "program": "dft", "energy_above_hull_meV_per_atom": 52, "magnetic_order": "none"}, "notes_on_the_results": {"notes": ["By Löwdin's projections, O1's p orbital along the axis of Vzz holds 1.71 electrons, and the two across it 1.66 each on average; O2's p orbital along the axis of Vzz holds 1.71 electrons, and the two across it 1.66 each on average. These counts move charge from anions to cations, so they compare only between sites with like neighbours, and to about 0.03 electron. In our tests an imbalance of under 0.2 electron followed the gradient poorly.", "Where the asymmetry is near 1, Vzz's sign and axis say little.", "The remaining notes are on the crystal's structure and ground state.", "Another structure of this formula, one from the Materials Project in space group I4_1md, lies 14 meV per atom below the crystal."]}, "run_times": {"this_property": ["r²SCAN single point with electric field gradients (12 atoms, 240 k-points): 13 s on 4 vCPUs (AMD EPYC).", "r²SCAN single point (12 atoms, 240 k-points): 24 s on 4 vCPUs (AMD EPYC).", "Together these used 2.5 vCPU-minutes."]}}